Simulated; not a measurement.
{"formula": "CsKFe2S4", "space_group": "C2", "property": "electric field gradients and quadrupole couplings", "method": {"name": "r²SCAN+rVV10", "program": "dft", "known_error": "In our tests on 74 crystals, none a known magnet or with a U, 83 quadrupole couplings lay typically 10% from the measured ones, but small ones can be far off, and in four salts with nearly degenerate d orbitals Fe's Mössbauer splittings were mostly 1.6 to 3 times too large."}, "notes": ["The gradients are for atoms at rest. Vzz is the tensor's principal value of largest size. A coupling is the size of eQVzz/h, for the isotope's tabulated quadrupole moment Q (Stone, IAEA, INDC(NDS)-0833, 2021). A site's number counts its element's sites in the structure's order.", "The gradients are those of the magnetic state, whose order, uneven filling of the orbitals or slight distortion can give a site a gradient or an asymmetry that the structure's symmetry forbids. Where it makes a site's atoms differ, the largest is given. An NQR line leaves out the hyperfine field of that order, which would split it.", "The remaining notes are on the crystal's structure and ground state.", "Without a U, the gap in r²SCAN+rVV10 of a compound with moments on an open d shell can be several times too narrow.", "r²SCAN+rVV10 can choose the wrong magnetic order, or give one to a crystal that really has none."], "caution": "Some of these results are doubtful; see the notes after them.", "structure": {"cell": {"a": 7.189, "b": 11.79, "c": 5.448, "beta": 112.12}, "sites": [["Cs", "2a", 0, 0, 0], ["K", "2b", 0, 0.2888, 0.5], ["Fe", "2a", 0, 0.6466, 0], ["Fe", "2b", 0, 0.6512, 0.5], ["S", "4c", 0.1837, 0.5419, 0.3455], ["S", "4c", 0.1941, 0.7518, 0.8499]], "relaxed_in": "r²SCAN+rVV10", "starting_structure": "a calculated one from the Open Quantum Materials Database"}, "values": {"sites": {"Cs": {"Vzz_1e21_V_per_m2": 4.48, "asymmetry": 0.42, "isotope": "133Cs", "quadrupole_coupling_size_MHz": 0.371, "highest_NQR_line_MHz": 0.078}, "K": {"Vzz_1e21_V_per_m2": -0.7, "asymmetry": 0.89, "Vzz_axis": "at 56° to its shortest bond (to S)", "isotope": "39K", "quadrupole_coupling_size_MHz": 1.02, "highest_NQR_line_MHz": 0.572}, "Fe1": {"Vzz_1e21_V_per_m2": -1.97, "asymmetry": 0.29}, "Fe2": {"Vzz_1e21_V_per_m2": -2.03, "asymmetry": 0.39}, "S1": {"Vzz_1e21_V_per_m2": -4.46, "asymmetry": 0.23, "isotope": "33S", "quadrupole_coupling_size_MHz": 7.48, "highest_NQR_line_MHz": 3.77}, "S2": {"Vzz_1e21_V_per_m2": -5.24, "asymmetry": 0.14, "isotope": "33S", "quadrupole_coupling_size_MHz": 8.8, "highest_NQR_line_MHz": 4.41}}}, "ground_state": {"method": "r²SCAN+rVV10", "program": "dft", "energy_above_hull_meV_per_atom": 14, "magnetic_order": "ferrimagnetic"}, "notes_on_the_results": {"notes": ["Where the asymmetry is near 1, Vzz's sign and axis say little.", "The remaining notes are on the crystal's structure and ground state.", "Its opposed Fe moments are equal, as in an antiferromagnet, and it counts as ferrimagnetic only because no symmetry relates their sites."]}, "run_times": {"this_property": ["r²SCAN+rVV10 single point with electric field gradients (8 atoms, 192 k-points, spin-polarised): 61 s on 16 vCPUs (Intel Xeon)."]}}